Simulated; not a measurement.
{"material": "amorphous Ge₂₇Si₅Se₄₇Te₂₁", "nominal_atomic_percent": {"Ge": 27.0, "Se": 47.0, "Si": 5.0, "Te": 21.0}, "how_its_cells_were_made": "A learned potential (a NEP) cooled 6 melts of about 100 atoms (starting temperature 1200 K) at 0.7 K/ps, under 0.3 GPa, and another, PET-MAD, annealed them. VASP, in r²SCAN+rVV10 without spin, then relaxed each glass's atoms and volume at 0 K. The melts were cooled under a load, which was chosen to bring six trial glasses near their measured densities. So fast a quench leaves more disorder than a real glass has, and the composition may really crystallise or unmix.", "cell": "Number 1 of 6. One cell's values scatter about the glass's.", "atoms_in_the_cell": {"Ge": 27, "Se": 47, "Si": 5, "Te": 21}, "structure": {"method": "A learned potential's quench, last relaxed in r²SCAN+rVV10 by our DFT code.", "cubic_cell_side_angstrom": 14.77, "positions_angstrom": {"Ge": [[5.52, 2.09, 10.44], [11.99, 4.74, 2.51], [1.77, 0.58, 9.39], [5.59, 7.66, 0.87], [4.51, 11.08, 1.5], [3.09, 5.14, 9.89], [5.12, 7.5, 7.92], [7.0, 4.96, 12.05], [14.05, 13.34, 11.82], [7.47, 6.36, 3.6], [11.12, 14.64, 10.16], [14.55, 2.25, 4.04], [1.3, 11.14, 9.29], [10.64, 11.48, 14.37], [10.17, 0.6, 6.61], [6.13, 3.74, 4.43], [13.77, 7.82, 3.2], [5.08, 3.8, 0.4], [6.61, 1.33, 7.04], [13.67, 10.94, 0.84], [8.99, 13.23, 11.79], [10.89, 5.26, 12.3], [4.25, 10.78, 8.72], [11.67, 6.29, 8.83], [14.2, 4.6, 1.46], [7.12, 10.66, 13.79], [1.74, 13.24, 0.04]], "Se": [[9.3, 13.76, 3.15], [9.01, 0.63, 10.87], [13.86, 6.52, 7.97], [5.17, 3.13, 6.51], [1.04, 5.57, 10.75], [11.57, 7.08, 2.53], [7.05, 6.12, 7.84], [8.73, 2.33, 7.35], [6.74, 11.84, 1.02], [2.68, 14.54, 7.22], [12.72, 0.51, 11.83], [5.91, 0.22, 9.04], [1.35, 14.17, 12.63], [5.68, 8.77, 13.5], [8.54, 8.11, 4.69], [10.72, 12.28, 10.4], [8.6, 9.55, 7.84], [5.14, 8.92, 6.01], [5.23, 5.92, 4.19], [3.99, 5.9, 0.67], [14.39, 0.14, 5.09], [0.31, 2.24, 8.25], [5.99, 12.08, 7.8], [4.5, 8.95, 2.53], [7.41, 3.5, 10.24], [4.99, 8.84, 9.86], [3.55, 2.83, 9.36], [14.68, 2.27, 1.68], [3.21, 6.15, 7.7], [13.62, 10.2, 7.0], [11.4, 4.34, 10.15], [9.68, 13.59, 14.06], [12.0, 0.76, 8.14], [7.37, 11.18, 4.5], [0.35, 9.22, 10.32], [3.19, 11.99, 10.47], [7.79, 6.96, 1.31], [1.89, 2.84, 4.95], [6.28, 14.75, 5.13], [11.51, 8.46, 9.77], [7.14, 3.65, 14.04], [2.37, 10.48, 7.29], [10.36, 6.03, 6.87], [8.84, 6.54, 12.14], [9.28, 13.21, 6.88], [9.3, 9.76, 13.46], [8.47, 4.34, 4.34]], "Si": [[1.18, 1.22, 6.44], [8.59, 7.47, 6.89], [8.06, 13.31, 4.95], [6.83, 10.36, 6.57], [13.57, 8.64, 8.71]], "Te": [[0.05, 5.14, 13.68], [12.94, 11.04, 12.97], [2.97, 11.03, 14.16], [14.35, 13.31, 1.44], [12.39, 8.9, 5.15], [9.86, 3.79, 1.34], [4.61, 5.96, 11.85], [5.73, 2.19, 2.39], [3.36, 14.76, 1.38], [0.5, 9.01, 1.45], [4.95, 0.74, 12.64], [6.65, 12.15, 11.69], [3.21, 2.49, 13.8], [12.44, 3.62, 4.9], [0.67, 5.88, 3.48], [11.35, 10.84, 2.0], [3.55, 12.69, 3.25], [10.95, 3.07, 13.69], [14.32, 13.05, 9.23], [10.67, 1.12, 4.08], [12.83, 6.9, 13.12]]}}, "density": {"method": "The volume that VASP's r²SCAN+rVV10 gave after the learned potential's quench.", "known_error": "It was about 4% under the measured density in 32 chalcogenide glasses and films.", "g_per_cm3": 4.38}, "thermal_conductivity": {"method": "Calculated by the harmonic theory of Allen and Feldman, in r²SCAN+rVV10 without spin, by our plane-wave PAW DFT code. That relaxed the cell's atoms again at its volume, to 0.003 eV/Å, and found its force constants by perturbation theory, at 300 eV and Γ. They were interpolated to 4×4×4 wavevectors, with the long-ranged forces of the Born charges. A mode's diffusivity sums its couplings to the others by the heat flux, and we gave that sum's delta function a Gaussian's standard deviation of 0.38 meV, which is four spacings of the lower half of the modes. The modes have Bose–Einstein statistics, and the structure is frozen at every temperature. Anharmonicity, the long free paths of sound waves, any electrons' heat and a film's interfaces are left out.", "known_error": "It usually reads low, and it failed its check on changes. For about 35 chalcogenide glasses and films at room temperature, it gave a median of about 0.75 of the measured value, and 0.6 to 1.15 for eight in ten. Most bulk selenides read about 0.7, as did Ge₂Sb₂Te₅, the best-measured film, while one laboratory's films and two Te-rich glasses mostly read high. It followed the changes among bulk Ge–Ga–Se glasses, but among like tellurides it did worse than assuming none. Other temperatures are unchecked, and many such glasses soften or crystallise below 600 K.", "cautions": ["Some of these results are doubtful; see the notes after them."], "at_300_k_w_per_m_k": 0.135, "along_x_y_and_z_at_300_k_w_per_m_k": [0.137, 0.128, 0.139], "by_temperature_w_per_m_k": {"100 K": 0.122, "150 K": 0.129, "200 K": 0.132, "250 K": 0.134, "300 K": 0.135, "400 K": 0.136, "500 K": 0.136, "600 K": 0.136}, "notes_on_the_results": {"cautions": ["In this cell, some interpolated modes away from Γ are imaginary, and are left out."]}}, "dielectric_response": {"method": "Perturbation theory in r²SCAN+rVV10 by our DFT code, on one shifted k-point, with the ions' part from the harmonic modes at Γ. One soft mode can dominate that part in a cell.", "known_error": "These weren't checked against measurements, and defect levels in a quenched cell's gap can inflate them. In 99 chalcogenide cells the electronic constant was a median 6% above that of a method in VASP, and the static one 9%. In this cell, the program warned that the k-points may be too few for this response.", "electronic_dielectric_constant": 7.98, "static_dielectric_constant": 13.2, "mean_born_charges_e": {"Ge": 2.33, "Se": -1.42, "Si": 2.54, "Te": -0.41}}, "run_times": ["r²SCAN+rVV10 relaxation, perturbation theory with a field and Allen–Feldman sums in our DFT code (100 atoms): 1,312 s on 16 vCPUs (AMD EPYC)."]}